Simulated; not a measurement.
{"formula": "VRh", "space_group": "Cmmm", "property": "altermagnetism and spin splitting", "method": {"name": "r²SCAN", "program": "dft", "known_error": "Its classing of a given order agreed with a second analysis for all 137 antiferromagnets in our tests, so it is as sure as the calculated order and structure."}, "notes": ["In the calculated order, spins are opposed in all of the V1–V3 pairs at 2.49 Å and in none of the V1–V1 pairs at 2.78 Å. An element's sites are numbered as they come in the structure. The real crystal's pattern can be another.", "The remaining notes are on the crystal's structure and ground state.", "A crystal with this formula and space group has been made, but this one began from another, predicted structure, and needn't have the same arrangement of atoms."], "caution": "The crystal's structure or ground state is in some doubt; see the notes after the results.", "values": {"is_altermagnet": false, "largest_spin_moment_within_a_sphere_μB": 0.81}, "structure": {"cell": {"a": 6.927, "b": 11.267, "c": 2.781}, "sites": [["V", "2a", 0, 0, 0], ["V", "2b", 0.5, 0, 0], ["V", "4i", 0, 0.2213, 0], ["Rh", "8q", 0.2225, 0.3712, 0.5]], "relaxed_in": "r²SCAN", "starting_structure": "a guess, made by putting other elements into another crystal's structure, and relaxing or resizing it with learned potentials"}, "ground_state": {"method": "r²SCAN", "program": "dft", "energy_above_hull_meV_per_atom": 19, "magnetic_order": "antiferromagnetic"}, "notes_on_the_results": {"notes": ["It isn't an altermagnet, since a translation takes one spin's atoms to the other's, which makes the two spins' bands the same at every k-point. None of the orders that were searched is one.", "The remaining notes are on the crystal's structure and ground state.", "The crystal lies 19 meV per atom above another structure of this formula, one from the Materials Project in space group Cmmm too but with its atoms arranged differently.", "DFT often gives a metal weak moments that the real one lacks, so this one's may not be real."]}}